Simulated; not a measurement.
{"formula": "CsRe6S8Br3", "space_group": "P2_1/c", "property": "Bader charges", "method": {"name": "r²SCAN, with Bader's analysis of the density", "program": "our DFT code", "known_error": "In our tests on over 100 crystals, our DFT code's and VASP's mean charges of an element differed by 0.01 e in the median, and by about 0.3 e at most, in perchlorates, where our DFT code's match a calculation with all the electrons."}, "notes": ["Sites are numbered by element in the order of the structure's list, and are given only where an element's atoms differ by 0.05 e or more.", "A Bader charge is not an oxidation state: in a salt it's usually smaller, and in an alloy it also counts how the atoms share the space.", "Our own script averages the atoms' charges, and gives any maximum of the density on a bond between two like atoms of a non-metal or metalloid to those atoms.", "The values leave out spin–orbit coupling.", "The remaining notes are on the crystal's structure and ground state.", "The gap in r²SCAN is typically 20 to 30% too narrow, by our tests."], "caution": "The crystal's structure or ground state is in some doubt; see the notes after the results.", "values": {"mean_charges_e": {"Cs": 0.89, "Re": 0.99, "S": -0.66, "Br": -0.53}, "charges_of_unlike_sites_e": {"Re1": 0.96, "Re2": 0.96, "Re3": 1.04, "Re4": 0.98, "Re5": 0.98, "Re6": 1.04, "S1": -0.65, "S2": -0.72, "S3": -0.62, "S4": -0.65, "S5": -0.65, "S6": -0.72, "S7": -0.61, "S8": -0.65, "Br1": -0.56, "Br2": -0.56, "Br3": -0.49}, "mean_basin_volumes_Å3": {"Cs": 43.3, "Re": 13.4, "S": 26.3, "Br": 39.3}}, "structure": {"cell": {"a": 6.395, "b": 19.088, "c": 15.781, "beta": 106.32}, "sites": [["Cs", "4e", 0.035, 0.0218, 0.2482], ["Re", "4e", 0.1705, 0.7378, 0.4588], ["Re", "4e", 0.2427, 0.2402, 0.4561], ["Re", "4e", 0.4223, 0.6653, 0.0478], ["Re", "4e", 0.4592, 0.705, 0.6046], ["Re", "4e", 0.4687, 0.7072, 0.8982], ["Re", "4e", 0.4945, 0.1629, 0.0451], ["S", "4e", 0.1565, 0.6427, 0.9088], ["S", "4e", 0.1558, 0.7219, 0.1068], ["S", "4e", 0.2236, 0.6198, 0.5133], ["S", "4e", 0.2336, 0.7, 0.3235], ["S", "4e", 0.229, 0.1404, 0.9061], ["S", "4e", 0.2282, 0.2195, 0.1042], ["S", "4e", 0.2956, 0.1223, 0.5103], ["S", "4e", 0.3056, 0.2023, 0.3209], ["Br", "4e", 0.3707, 0.547, 0.1143], ["Br", "4e", 0.4428, 0.0448, 0.1121], ["Br", "4e", 0.4663, 0.6373, 0.7522]], "relaxed_in": "r²SCAN", "starting_structure": "a measured one from the Crystallography Open Database"}, "ground_state": {"method": "r²SCAN", "program": "our DFT code", "energy_above_hull_meV_per_atom": 2, "magnetic_order": "none"}, "notes_on_the_results": {"notes": ["The basins leave out 2% of the cell, where the density is under 0.001 electrons per bohr³.", "The remaining notes are on the crystal's structure and ground state.", "Its volume ends 5% larger than in the measured structure from which it began, which is beyond the usual error."]}, "run_times": {"this_property": ["Our DFT code, r²SCAN single point with Bader charges (72 atoms, 20 k-points): 2.7 min on 16 vCPUs (Intel Xeon)."]}}